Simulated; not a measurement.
{"formula": "Cd(VO)2(PO4)2", "space_group": "Fdd2", "property": "effective masses", "method": {"name": "r²SCAN+U without spin–orbit coupling or phonons, as the bare bands' conductivity masses, averaged over each edge's carriers at 300 K", "program": "The DFT code and BoltzTraP2 26.3.1"}, "notes": ["A carrier's mass is the harmonic mean over directions.", "The distance to the next band is the least at one k-point, among the states within 0.1 eV of the edge.", "A density-of-states mass is that of one band with both spins which would hold as many carriers.", "The moments are held in their order, which a real crystal may have lost at 300 K. Another order, even of nearly the same energy, can halve or double a heavy mass.", "Values are capped at 50 mₑ. A heavier mass is only rough, and the interpolation's noise can make it far too light.", "These masses can depend strongly on the U, and with the same U two codes differed by a quarter in one of our tests. Real carriers in such a crystal may hop as small polarons, which are left out.", "Coordinates of k are in the reciprocal axes of the conventional cell.", "The remaining notes are on the crystal's structure and ground state.", "r²SCAN+U can choose the wrong magnetic order, or give one to a crystal that really has none.", "A U can give moments to a compound with one d electron that really has none, as it does the metal SrVO₃, and VO₂, whose ions really pair."], "caution": "Some of these results are doubtful; see the notes after them.", "values": {"electron_mass_mₑ": 2.8, "electron_masses_by_direction_mₑ": {"along a": 1.3, "along c": 3.3, "along b": "over 50"}, "electron_density_of_states_mass_mₑ": 7.5, "effective_density_of_conduction_states_at_300_K_per_cm3": 5.2e+20, "conduction_bottom_at": "near k = (0, 0.67, 0)", "distance_to_the_next_conduction_band_of_its_spin_eV": 0.0, "distance_to_the_conduction_bottom_of_the_other_spin_eV": 0.86, "hole_mass_mₑ": 7.0, "hole_masses_by_direction_mₑ": {"along c": 3.6, "along a": 11, "along b": 17}, "hole_density_of_states_mass_mₑ": 7.0, "effective_density_of_valence_states_at_300_K_per_cm3": 4.6e+20, "valence_top_at": "near k = (0, 0, 0.68)", "distance_to_the_next_valence_band_of_its_spin_eV": 0.0, "distance_to_the_valence_top_of_the_other_spin_eV": 1.36}, "structure": {"cell": {"a": 11.474, "b": 15.952, "c": 7.174}, "sites": [["Cd", "8a", 0, 0, 0], ["V", "16b", 0.1114, 0.1186, 0.6067], ["P", "16b", 0.0003, 0.2082, 0.9947], ["O", "16b", -0.0005, 0.0824, 0.492], ["O", "16b", 0.012, 0.1496, 0.8272], ["O", "16b", 0.0139, 0.3472, 0.6673], ["O", "16b", 0.1065, 0.2331, 0.4731], ["O", "16b", 0.1098, 0.2646, 0.015]], "relaxed_in": "r²SCAN+U (U = 1 eV on V)", "starting_structure": "a measured one from the Crystallography Open Database"}, "ground_state": {"method": "r²SCAN+U", "program": "dft", "energy_above_hull_meV_per_atom": 0, "magnetic_order": "ferromagnetic", "kind_of_order_is_decided_in_this_method": false}, "notes_on_the_results": {"notes": ["Electrons, whose edge lies at a point near k = (0, 0.67, 0): 1.31 mₑ along a, 3.28 along c and 97 along b, with a harmonic mean of 2.79. Their density-of-states mass, that of one band with both spins which would hold as many carriers as all their valleys do, is 7.54 mₑ. At the edge's own wavevector, the next band of its spin lies 0.03 eV higher. Among the states within 0.1 eV of the edge, that vertical distance falls to zero. The other spin's edge lies about 0.86 eV higher.", "The gap of these bands, 1.65 eV, is well under HSE06's, 3.21, but HSE06 can overstate the gaps of such compounds, so either may be the nearer.", "The remaining notes are on the crystal's structure and ground state.", "The magnetic order is undecided, since the lowest states are too close to rank with confidence.", "The gap depends on the order: in r²SCAN+U and on the same k-points, another state, with opposed spins and no net moment, has a gap that is 0.06 eV wider."], "on_the_method": {"known_error": "We have no test on magnets or on bands as narrow as its holes', whose masses depend strongly on the functional and the U, and whose real carriers often hop as small polarons."}}, "run_times": {"this_property": ["r²SCAN+U single point with band energies, 7 runs (30 atoms, 135 k-points, spin-polarised): from 41 s (bands at 2 k-points) to 3.9 min (bands at 320 k-points) on 16 vCPUs (AMD EPYC), summing to 18 min.", "BoltzTraP2, band interpolation and Boltzmann transport (30 atoms, 8 bands, 757 irreducible k-points): 34 s on 4 vCPUs (AMD EPYC).", "Together these used 4.9 vCPU-hours."]}}